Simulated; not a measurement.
{"material": "amorphous Hf₀.₇Nb₀.₃O₁.₅₆N₀.₃₉ on GaN", "family": "amorphous insulators on GaN and silicon carbide", "design": {"channel": "GaN", "host": "Hf", "guest": "Nb", "share": 0.3, "nitrogen": 0.2}, "what": "one periodic stack of amorphous Hf₀.₇Nb₀.₃O₁.₅₆N₀.₃₉ and GaN(0001), with two interfaces", "formula": "Ga120Hf25Nb11H18N135O64", "method": "Quenched from the melt with the learned potential PET-MAD, and partly relaxed in r²SCAN with the channel's inner planes held. The barriers use this stack's line-up, HSE06 edges for the channel, and dielectric-dependent PBE0 edges for the vibrating glass. The channel is two mirrored halves, whose backs are capped with hydrogen and face each other across a gap.", "check_against_measurements": {"summary": "Barriers for holes were compared with 18 photoemission values from three groups, mostly of simple oxides on GaN. A change of insulator within one group's values was 0.63 eV off, against 1.03 eV for predicting no change, but among the metal oxides alone it was hardly better than predicting no change. Barriers for electrons failed the same check (1.6 eV off, no better than no change), and oxynitrides, the interface's own dipole and the other properties are unchecked.", "properties": {"barrier for holes": {"bar": "missed, with an error in a change of 0.63 eV, where 0.5 was allowed and predicting no change gives 1.03", "least_change_taken_as_resolved": "0.65 eV"}}, "failed": {"barrier for electrons": "an error in a change of 1.63 eV, against a bar of 0.50 and 1.60 for predicting no change"}}, "known_limit": "Against 12 measured cases on GaN and SiC, ten of this method's conduction edges were within about 0.8 eV, as often high as low. MgO's was about 3 eV too low, and that of an oxide of Al and Ti 1.5 eV too high. So a change in the barrier for electrons between insulators was no better than predicting none.", "caveats": ["By our own rule, a cell is partly crystallised if its cations' strongest Bragg peak is over half a perfect crystal's. Glassy ones have 0.15 to 0.4 of it, and some lie between.", "The hybrid's gaps of these glasses can miss those of real films by about 2 eV either way. Silica's is 9.9 eV against a measured 8.9 (Afanas'ev and Stesmans, 2000), and MgO's barriers on GaN are 2.3 eV for holes and 0.1 for electrons, against a measured 1.2 and 2.8 (Supardan and colleagues, 2019)."], "against_photoemission": "This very pair wasn't compared. In the check's HfO₂ on GaN, the barrier for holes is 0.31 eV above the median of 2 series of measurements (whose values span 1.3 eV). Nitrogen moves the valence edge, and this design may miss by another amount.", "quench_ps": 13.8, "partly_crystallised": false, "strongest_bragg_peak_of_the_cations": 0.345, "barriers_ev": {"electrons": 0.561, "holes": 0.392}, "r2scan_gap_at_one_k_point_ev": 2.228, "largest_force_left_ev_angstrom": 0.136, "structure_from_learned_potential": {"lattice_angstrom": [[9.567, 5.524, 0.0], [-9.567, 5.524, 0.0], [0.0, 0.0, 44.482]], "sites_fractional": [["Ga", 0.0003, 0.503, 0.6291], ["Ga", 0.1674, 0.8405, 0.6323], ["Ga", 0.0012, 0.0026, 0.6282], ["Ga", 0.1689, 0.3388, 0.6317], ["Ga", 0.3328, 0.67, 0.6291], ["Ga", 0.3381, 0.1725, 0.6305], ["Ga", 0.5021, 0.5048, 0.6285], ["Ga", 0.6657, 0.8318, 0.6334], ["Ga", 0.4973, 0.0018, 0.6315], ["Ga", 0.6682, 0.3365, 0.6311], ["Ga", 0.8358, 0.673, 0.6286], ["Ga", 0.8299, 0.1649, 0.631], ["N", 0.1667, 0.6722, 0.6163], ["N", 0.3344, 0.0039, 0.616], ["N", 0.1689, 0.1726, 0.6168], ["N", 0.3325, 0.5033, 0.6156], ["N", 0.5023, 0.8366, 0.6173], ["N", 0.5043, 0.3381, 0.6154], ["N", 0.668, 0.6717, 0.6155], ["N", 0.8296, 0.9983, 0.6161], ["N", 0.6649, 0.1669, 0.617], ["N", 0.8348, 0.5036, 0.6162], ["N", 0.0026, 0.8376, 0.615], ["N", 0.9989, 0.3325, 0.6173], ["Ga", 0.1668, 0.6682, 0.5724], ["Ga", 0.3334, 0.0002, 0.5726], ["Ga", 0.1675, 0.1679, 0.5725], ["Ga", 0.3329, 0.5001, 0.572], ["Ga", 0.5013, 0.8343, 0.5729], ["Ga", 0.5008, 0.3335, 0.5721], ["Ga", 0.6669, 0.6681, 0.572], ["Ga", 0.8319, 0.9991, 0.5725], ["Ga", 0.6661, 0.1663, 0.5728], ["Ga", 0.8331, 0.5001, 0.5722], ["Ga", 0.001, 0.8339, 0.5718], ["Ga", 1.0, 0.3325, 0.5727], ["N", 0.0, 0.5, 0.558], ["N", 0.1667, 0.8333, 0.558], ["N", 0.0, 0.0, 0.558], ["N", 0.1667, 0.3333, 0.558], ["N", 0.3333, 0.6667, 0.558], ["N", 0.3333, 0.1667, 0.558], ["N", 0.5, 0.5, 0.558], ["N", 0.6667, 0.8333, 0.558], ["N", 0.5, 0.0, 0.558], ["N", 0.6667, 0.3333, 0.558], ["N", 0.8333, 0.6667, 0.558], ["N", 0.8333, 0.1667, 0.558], ["Ga", 0.0, 0.5, 0.514], ["Ga", 0.1667, 0.8333, 0.514], ["Ga", 0.0, 0.0, 0.514], ["Ga", 0.1667, 0.3333, 0.514], ["Ga", 0.3333, 0.6667, 0.514], ["Ga", 0.3333, 0.1667, 0.514], ["Ga", 0.5, 0.5, 0.514], ["Ga", 0.6667, 0.8333, 0.514], ["Ga", 0.5, 0.0, 0.514], ["Ga", 0.6667, 0.3333, 0.514], ["Ga", 0.8333, 0.6667, 0.514], ["Ga", 0.8333, 0.1667, 0.514], ["N", 0.1667, 0.6667, 0.4996], ["N", 0.3333, 1.0, 0.4996], ["N", 0.1667, 0.1667, 0.4996], ["N", 0.3333, 0.5, 0.4996], ["N", 0.5, 0.8333, 0.4996], ["N", 0.5, 0.3333, 0.4996], ["N", 0.6667, 0.6667, 0.4996], ["N", 0.8333, 1.0, 0.4996], ["N", 0.6667, 0.1667, 0.4996], ["N", 0.8333, 0.5, 0.4996], ["N", 0.0, 0.8333, 0.4996], ["N", 1.0, 0.3333, 0.4996], ["Ga", 0.1667, 0.6667, 0.4556], ["Ga", 0.3333, 1.0, 0.4556], ["Ga", 0.1667, 0.1667, 0.4556], ["Ga", 0.3333, 0.5, 0.4556], ["Ga", 0.5, 0.8333, 0.4556], ["Ga", 0.5, 0.3333, 0.4556], ["Ga", 0.6667, 0.6667, 0.4556], ["Ga", 0.8333, 1.0, 0.4556], ["Ga", 0.6667, 0.1667, 0.4556], ["Ga", 0.8333, 0.5, 0.4556], ["Ga", 0.0, 0.8333, 0.4556], ["Ga", 1.0, 0.3333, 0.4556], ["N", 0.0, 0.5, 0.4412], ["N", 0.1667, 0.8333, 0.4412], ["N", 0.0, 0.0, 0.4412], ["N", 0.1667, 0.3333, 0.4412], ["N", 0.3333, 0.6667, 0.4412], ["N", 0.3333, 0.1667, 0.4412], ["N", 0.5, 0.5, 0.4412], ["N", 0.6667, 0.8333, 0.4412], ["N", 0.5, 0.0, 0.4412], ["N", 0.6667, 0.3333, 0.4412], ["N", 0.8333, 0.6667, 0.4412], ["N", 0.8333, 0.1667, 0.4412], ["Ga", 0.0, 0.5, 0.3972], ["Ga", 0.1667, 0.8333, 0.3972], ["Ga", 0.0, 0.0, 0.3972], ["Ga", 0.1667, 0.3333, 0.3972], ["Ga", 0.3333, 0.6667, 0.3972], ["Ga", 0.3333, 0.1667, 0.3972], ["Ga", 0.5, 0.5, 0.3972], ["Ga", 0.6667, 0.8333, 0.3972], ["Ga", 0.5, 0.0, 0.3972], ["Ga", 0.6667, 0.3333, 0.3972], ["Ga", 0.8333, 0.6667, 0.3972], ["Ga", 0.8333, 0.1667, 0.3972], ["N", 0.1667, 0.6667, 0.3828], ["N", 0.3333, 1.0, 0.3828], ["N", 0.1667, 0.1667, 0.3828], ["N", 0.3333, 0.5, 0.3828], ["N", 0.5, 0.8333, 0.3828], ["N", 0.5, 0.3333, 0.3828], ["N", 0.6667, 0.6667, 0.3828], ["N", 0.8333, 1.0, 0.3828], ["N", 0.6667, 0.1667, 0.3828], ["N", 0.8333, 0.5, 0.3828], ["N", 0.0, 0.8333, 0.3828], ["N", 1.0, 0.3333, 0.3828], ["H", 0.3333, 1.0, 0.3599], ["H", 0.1667, 0.1667, 0.3599], ["H", 0.3333, 0.5, 0.3599], ["H", 0.5, 0.8333, 0.3599], ["H", 0.6667, 0.6667, 0.3599], ["H", 0.6667, 0.1667, 0.3599], ["H", 0.8333, 0.5, 0.3599], ["H", 0.0, 0.8333, 0.3599], ["H", 1.0, 0.3333, 0.3599], ["Ga", 0.9921, 0.504, 0.0003], ["Ga", 0.1705, 0.8437, 0.0016], ["Ga", 0.9916, 0.0033, 0.0007], ["Ga", 0.168, 0.3516, 0.0008], ["Ga", 0.3153, 0.649, 0.0008], ["Ga", 0.3325, 0.1688, 0.9987], ["Ga", 0.4947, 0.4972, 0.0033], ["Ga", 0.6511, 0.8247, 0.9998], ["Ga", 0.4955, 0.9993, 0.9977], ["Ga", 0.6621, 0.3365, 0.9981], ["Ga", 0.833, 0.669, 0.0019], ["Ga", 0.8378, 0.1724, 0.9971], ["N", 0.1606, 0.6704, 0.0138], ["N", 0.3361, 0.0071, 0.0152], ["N", 0.1634, 0.1744, 0.0113], ["N", 0.3351, 0.5025, 0.0181], ["N", 0.4854, 0.8269, 0.0131], ["N", 0.4968, 0.331, 0.0154], ["N", 0.6639, 0.6662, 0.0144], ["N", 0.8203, 0.9974, 0.0129], ["N", 0.6673, 0.1687, 0.0111], ["N", 0.826, 0.4998, 0.0154], ["N", 0.9998, 0.8401, 0.015], ["N", 0.9944, 0.3368, 0.0151], ["Ga", 0.1659, 0.667, 0.0584], ["Ga", 0.3347, 0.0016, 0.0585], ["Ga", 0.1673, 0.1683, 0.0574], ["Ga", 0.3336, 0.5005, 0.0604], ["Ga", 0.4977, 0.8328, 0.0577], ["Ga", 0.5, 0.3322, 0.0586], ["Ga", 0.6665, 0.6668, 0.0587], ["Ga", 0.8311, 0.0001, 0.0578], ["Ga", 0.6672, 0.1673, 0.0567], ["Ga", 0.832, 0.4992, 0.0587], ["Ga", 0.0003, 0.8343, 0.0587], ["Ga", 0.9986, 0.3332, 0.0585], ["N", 0.0, 0.5, 0.0728], ["N", 0.1667, 0.8333, 0.0728], ["N", 0.0, 0.0, 0.0728], ["N", 0.1667, 0.3333, 0.0728], ["N", 0.3333, 0.6667, 0.0728], ["N", 0.3333, 0.1667, 0.0728], ["N", 0.5, 0.5, 0.0728], ["N", 0.6667, 0.8333, 0.0728], ["N", 0.5, 0.0, 0.0728], ["N", 0.6667, 0.3333, 0.0728], ["N", 0.8333, 0.6667, 0.0728], ["N", 0.8333, 0.1667, 0.0728], ["Ga", 0.0, 0.5, 0.1168], ["Ga", 0.1667, 0.8333, 0.1168], ["Ga", 0.0, 0.0, 0.1168], ["Ga", 0.1667, 0.3333, 0.1168], ["Ga", 0.3333, 0.6667, 0.1168], ["Ga", 0.3333, 0.1667, 0.1168], ["Ga", 0.5, 0.5, 0.1168], ["Ga", 0.6667, 0.8333, 0.1168], ["Ga", 0.5, 0.0, 0.1168], ["Ga", 0.6667, 0.3333, 0.1168], ["Ga", 0.8333, 0.6667, 0.1168], ["Ga", 0.8333, 0.1667, 0.1168], ["N", 0.1667, 0.6667, 0.1312], ["N", 0.3333, 1.0, 0.1312], ["N", 0.1667, 0.1667, 0.1312], ["N", 0.3333, 0.5, 0.1312], ["N", 0.5, 0.8333, 0.1312], ["N", 0.5, 0.3333, 0.1312], ["N", 0.6667, 0.6667, 0.1312], ["N", 0.8333, 1.0, 0.1312], ["N", 0.6667, 0.1667, 0.1312], ["N", 0.8333, 0.5, 0.1312], ["N", 0.0, 0.8333, 0.1312], ["N", 1.0, 0.3333, 0.1312], ["Ga", 0.1667, 0.6667, 0.1752], ["Ga", 0.3333, 1.0, 0.1752], ["Ga", 0.1667, 0.1667, 0.1752], ["Ga", 0.3333, 0.5, 0.1752], ["Ga", 0.5, 0.8333, 0.1752], ["Ga", 0.5, 0.3333, 0.1752], ["Ga", 0.6667, 0.6667, 0.1752], ["Ga", 0.8333, 1.0, 0.1752], ["Ga", 0.6667, 0.1667, 0.1752], ["Ga", 0.8333, 0.5, 0.1752], ["Ga", 0.0, 0.8333, 0.1752], ["Ga", 1.0, 0.3333, 0.1752], ["N", 0.0, 0.5, 0.1896], ["N", 0.1667, 0.8333, 0.1896], ["N", 0.0, 0.0, 0.1896], ["N", 0.1667, 0.3333, 0.1896], ["N", 0.3333, 0.6667, 0.1896], ["N", 0.3333, 0.1667, 0.1896], ["N", 0.5, 0.5, 0.1896], ["N", 0.6667, 0.8333, 0.1896], ["N", 0.5, 0.0, 0.1896], ["N", 0.6667, 0.3333, 0.1896], ["N", 0.8333, 0.6667, 0.1896], ["N", 0.8333, 0.1667, 0.1896], ["Ga", 0.0, 0.5, 0.2336], ["Ga", 0.1667, 0.8333, 0.2336], ["Ga", 0.0, 0.0, 0.2336], ["Ga", 0.1667, 0.3333, 0.2336], ["Ga", 0.3333, 0.6667, 0.2336], ["Ga", 0.3333, 0.1667, 0.2336], ["Ga", 0.5, 0.5, 0.2336], ["Ga", 0.6667, 0.8333, 0.2336], ["Ga", 0.5, 0.0, 0.2336], ["Ga", 0.6667, 0.3333, 0.2336], ["Ga", 0.8333, 0.6667, 0.2336], ["Ga", 0.8333, 0.1667, 0.2336], ["N", 0.1667, 0.6667, 0.2479], ["N", 0.3333, 1.0, 0.2479], ["N", 0.1667, 0.1667, 0.2479], ["N", 0.3333, 0.5, 0.2479], ["N", 0.5, 0.8333, 0.2479], ["N", 0.5, 0.3333, 0.2479], ["N", 0.6667, 0.6667, 0.2479], ["N", 0.8333, 1.0, 0.2479], ["N", 0.6667, 0.1667, 0.2479], ["N", 0.8333, 0.5, 0.2479], ["N", 0.0, 0.8333, 0.2479], ["N", 1.0, 0.3333, 0.2479], ["H", 0.3333, 1.0, 0.2709], ["H", 0.1667, 0.1667, 0.2709], ["H", 0.3333, 0.5, 0.2709], ["H", 0.5, 0.8333, 0.2709], ["H", 0.6667, 0.6667, 0.2709], ["H", 0.6667, 0.1667, 0.2709], ["H", 0.8333, 0.5, 0.2709], ["H", 0.0, 0.8333, 0.2709], ["H", 1.0, 0.3333, 0.2709], ["N", 0.7236, 0.8741, 0.9067], ["O", 0.2285, 0.5469, 0.8491], ["Nb", 0.6333, 0.0921, 0.7533], ["N", 0.0597, 0.3436, 0.7997], ["O", 0.4178, 0.5007, 0.9001], ["Hf", 0.7767, 0.7932, 0.7692], ["O", 0.2663, 0.1443, 0.7278], ["N", 0.8885, 0.8534, 0.7246], ["O", 0.3099, 0.3308, 0.8511], ["O", 0.6691, 0.3987, 0.8899], ["Nb", 0.8388, 0.9939, 0.693], ["O", 0.536, 0.1744, 0.7327], ["Nb", 0.6898, 0.4544, 0.8116], ["O", 0.1443, 0.8889, 0.7327], ["O", 0.4843, 0.9924, 0.9568], ["O", 0.1033, 0.4153, 0.729], ["N", 0.234, 0.8783, 0.9006], ["O", 0.1043, 0.6493, 0.72], ["Nb", 0.5049, 0.8521, 0.8128], ["N", 0.5239, 0.0091, 0.7895], ["N", 0.7964, 0.6547, 0.7966], ["O", 0.9992, 0.9099, 0.7794], ["O", 0.8159, 0.1276, 0.6724], ["O", 0.3533, 0.71, 0.7852], ["N", 0.0869, 0.6951, 0.8489], ["Hf", 0.2314, 0.7559, 0.7566], ["O", 0.2322, 0.8854, 0.7883], ["Nb", 0.3635, 0.3535, 0.6913], ["O", 0.5789, 0.7548, 0.9608], ["O", 0.6981, 0.0861, 0.8457], ["Hf", 0.3844, 0.036, 0.9271], ["O", 0.8849, 0.4003, 0.9073], ["Hf", 0.8844, 0.1502, 0.8227], ["O", 0.3455, 0.4133, 0.733], ["N", 0.3506, 0.1909, 0.6727], ["O", 0.8381, 0.6915, 0.6699], ["O", 0.3454, 0.6611, 0.7278], ["O", 0.1884, 0.8877, 0.9608], ["Hf", 0.073, 0.8644, 0.8745], ["O", 0.2031, 0.3765, 0.6745], ["O", 0.5483, 0.4053, 0.7172], ["O", 0.3858, 0.4207, 0.7875], ["Nb", 0.6206, 0.9576, 0.8829], ["O", 0.1092, 0.1788, 0.7685], ["Hf", 0.7071, 0.3595, 0.7135], ["Nb", 0.4914, 0.3479, 0.8668], ["O", 0.0248, 0.5002, 0.6707], ["O", 0.4231, 0.4481, 0.9642], ["O", 0.9121, 0.2056, 0.9566], ["O", 0.6461, 0.5786, 0.9239], ["Nb", 0.5726, 0.7056, 0.9214], ["O", 0.547, 0.0773, 0.8952], ["O", 0.9557, 0.1089, 0.7269], ["Hf", 0.4237, 0.5888, 0.7626], ["Nb", 0.4914, 0.3703, 0.9376], ["Hf", 0.2572, 0.7288, 0.8766], ["O", 0.9599, 0.9816, 0.959], ["O", 0.0304, 0.983, 0.9043], ["Nb", 0.1667, 0.534, 0.6969], ["O", 0.9528, 0.5047, 0.9591], ["O", 0.9399, 0.7045, 0.9057], ["O", 0.7868, 0.9231, 0.8039], ["Hf", 0.4818, 0.831, 0.6993], ["O", 0.4565, 0.7819, 0.9], ["N", 0.1596, 0.8625, 0.6737], ["N", 0.8189, 0.4202, 0.8291], ["N", 0.3978, 0.8727, 0.8419], ["O", 0.3873, 0.9079, 0.729], ["O", 0.5734, 0.7048, 0.7952], ["O", 0.8626, 0.6849, 0.9609], ["O", 0.4677, 0.9769, 0.6739], ["Hf", 0.81, 0.5214, 0.9276], ["O", 0.8123, 0.5681, 0.7187], ["Hf", 0.0417, 0.4112, 0.9362], ["O", 0.0868, 0.2724, 0.9103], ["O", 0.7983, 0.1436, 0.7804], ["Hf", 0.3704, 0.0407, 0.8178], ["Hf", 0.9966, 0.7462, 0.7028], ["O", 0.0393, 0.124, 0.8336], ["Hf", 0.9216, 0.0765, 0.922], ["N", 0.5198, 0.2458, 0.8384], ["Hf", 0.7609, 0.2799, 0.8731], ["Hf", 0.4207, 0.2954, 0.7569], ["Hf", 0.0381, 0.7776, 0.8103], ["Hf", 0.0179, 0.8491, 0.9398], ["O", 0.8046, 0.2699, 0.7356], ["O", 0.697, 0.3375, 0.6713], ["O", 0.3571, 0.1755, 0.9566], ["Nb", 0.0667, 0.0143, 0.7439], ["O", 0.9784, 0.0032, 0.6696], ["O", 0.9112, 0.8114, 0.8451], ["N", 0.5039, 0.5112, 0.6708], ["O", 0.6109, 0.5306, 0.8438], ["O", 0.7961, 0.1261, 0.8973], ["O", 0.181, 0.5513, 0.9058], ["Hf", 0.2313, 0.42, 0.8817], ["Hf", 0.9819, 0.2665, 0.757], ["O", 0.4051, 0.2299, 0.9026], ["O", 0.9508, 0.3154, 0.8545], ["Hf", 0.3155, 0.0124, 0.6991], ["O", 0.1894, 0.4865, 0.9699], ["N", 0.6592, 0.8212, 0.6789], ["Hf", 0.7189, 0.742, 0.8331], ["N", 0.6421, 0.3687, 0.9559], ["O", 0.3303, 0.6749, 0.6717], ["O", 0.6532, 0.9618, 0.7292], ["O", 0.3198, 0.1647, 0.7922], ["O", 0.0592, 0.6232, 0.7877], ["Hf", 0.2014, 0.2601, 0.8099], ["O", 0.1867, 0.9722, 0.8379], ["Hf", 0.6721, 0.6292, 0.6992], ["O", 0.6084, 0.6736, 0.7394], ["O", 0.6033, 0.8199, 0.8497], ["O", 0.6151, 0.3585, 0.7751], ["Hf", 0.0429, 0.4983, 0.8264]]}, "structure_after_r2scan": {"lattice_angstrom": [[9.567, 5.524, 0.0], [-9.567, 5.524, 0.0], [0.0, 0.0, 44.482]], "sites_fractional": [["Ga", 0.0024, 0.4994, 0.6294], ["Ga", 0.169, 0.837, 0.6325], ["Ga", 0.0027, 0.9996, 0.6285], ["Ga", 0.1715, 0.3357, 0.6316], ["Ga", 0.3343, 0.6669, 0.629], ["Ga", 0.3405, 0.169, 0.6309], ["Ga", 0.5044, 0.5015, 0.6291], ["Ga", 0.6681, 0.828, 0.6336], ["Ga", 0.4995, 0.9978, 0.6318], ["Ga", 0.6707, 0.3333, 0.6313], ["Ga", 0.8383, 0.6696, 0.6288], ["Ga", 0.8318, 0.1615, 0.6313], ["N", 0.1682, 0.6687, 0.6163], ["N", 0.3368, 0.0008, 0.6163], ["N", 0.171, 0.1696, 0.6169], ["N", 0.335, 0.5006, 0.6157], ["N", 0.5043, 0.8333, 0.6173], ["N", 0.5064, 0.3351, 0.6156], ["N", 0.6703, 0.6683, 0.6157], ["N", 0.8315, 0.9956, 0.6162], ["N", 0.6668, 0.1635, 0.6172], ["N", 0.837, 0.5004, 0.6162], ["N", 0.0044, 0.835, 0.6152], ["N", 0.0009, 0.3292, 0.6174], ["Ga", 0.1669, 0.6678, 0.5725], ["Ga", 0.3337, 1.0, 0.5728], ["Ga", 0.1677, 0.1676, 0.5727], ["Ga", 0.3333, 0.4999, 0.5721], ["Ga", 0.5016, 0.8341, 0.573], ["Ga", 0.501, 0.3333, 0.5723], ["Ga", 0.6671, 0.6678, 0.5722], ["Ga", 0.8321, 0.9988, 0.5726], ["Ga", 0.6662, 0.1659, 0.573], ["Ga", 0.8333, 0.4998, 0.5723], ["Ga", 0.0011, 0.8336, 0.572], ["Ga", 0.0001, 0.3322, 0.5728], ["N", 0.0, 0.5, 0.558], ["N", 0.1667, 0.8333, 0.558], ["N", 0.0, 0.0, 0.558], ["N", 0.1667, 0.3333, 0.558], ["N", 0.3333, 0.6667, 0.558], ["N", 0.3333, 0.1667, 0.558], ["N", 0.5, 0.5, 0.558], ["N", 0.6667, 0.8333, 0.558], ["N", 0.5, 0.0, 0.558], ["N", 0.6667, 0.3333, 0.558], ["N", 0.8333, 0.6667, 0.558], ["N", 0.8333, 0.1667, 0.558], ["Ga", 0.0, 0.5, 0.514], ["Ga", 0.1667, 0.8333, 0.514], ["Ga", 0.0, 0.0, 0.514], ["Ga", 0.1667, 0.3333, 0.514], ["Ga", 0.3333, 0.6667, 0.514], ["Ga", 0.3333, 0.1667, 0.514], ["Ga", 0.5, 0.5, 0.514], ["Ga", 0.6667, 0.8333, 0.514], ["Ga", 0.5, 0.0, 0.514], ["Ga", 0.6667, 0.3333, 0.514], ["Ga", 0.8333, 0.6667, 0.514], ["Ga", 0.8333, 0.1667, 0.514], ["N", 0.1667, 0.6667, 0.4996], ["N", 0.3333, 1.0, 0.4996], ["N", 0.1667, 0.1667, 0.4996], ["N", 0.3333, 0.5, 0.4996], ["N", 0.5, 0.8333, 0.4996], ["N", 0.5, 0.3333, 0.4996], ["N", 0.6667, 0.6667, 0.4996], ["N", 0.8333, 1.0, 0.4996], ["N", 0.6667, 0.1667, 0.4996], ["N", 0.8333, 0.5, 0.4996], ["N", 0.0, 0.8333, 0.4996], ["N", 1.0, 0.3333, 0.4996], ["Ga", 0.1667, 0.6667, 0.4556], ["Ga", 0.3333, 1.0, 0.4556], ["Ga", 0.1667, 0.1667, 0.4556], ["Ga", 0.3333, 0.5, 0.4556], ["Ga", 0.5, 0.8333, 0.4556], ["Ga", 0.5, 0.3333, 0.4556], ["Ga", 0.6667, 0.6667, 0.4556], ["Ga", 0.8333, 1.0, 0.4556], ["Ga", 0.6667, 0.1667, 0.4556], ["Ga", 0.8333, 0.5, 0.4556], ["Ga", 0.0, 0.8333, 0.4556], ["Ga", 1.0, 0.3333, 0.4556], ["N", 0.0, 0.5, 0.4412], ["N", 0.1667, 0.8333, 0.4412], ["N", 0.0, 0.0, 0.4412], ["N", 0.1667, 0.3333, 0.4412], ["N", 0.3333, 0.6667, 0.4412], ["N", 0.3333, 0.1667, 0.4412], ["N", 0.5, 0.5, 0.4412], ["N", 0.6667, 0.8333, 0.4412], ["N", 0.5, 0.0, 0.4412], ["N", 0.6667, 0.3333, 0.4412], ["N", 0.8333, 0.6667, 0.4412], ["N", 0.8333, 0.1667, 0.4412], ["Ga", 0.0, 0.5, 0.3972], ["Ga", 0.1667, 0.8333, 0.3972], ["Ga", 0.0, 0.0, 0.3972], ["Ga", 0.1667, 0.3333, 0.3972], ["Ga", 0.3333, 0.6667, 0.3972], ["Ga", 0.3333, 0.1667, 0.3972], ["Ga", 0.5, 0.5, 0.3972], ["Ga", 0.6667, 0.8333, 0.3972], ["Ga", 0.5, 0.0, 0.3972], ["Ga", 0.6667, 0.3333, 0.3972], ["Ga", 0.8333, 0.6667, 0.3972], ["Ga", 0.8333, 0.1667, 0.3972], ["N", 0.1667, 0.6667, 0.3828], ["N", 0.3333, 1.0, 0.3828], ["N", 0.1667, 0.1667, 0.3828], ["N", 0.3333, 0.5, 0.3828], ["N", 0.5, 0.8333, 0.3828], ["N", 0.5, 0.3333, 0.3828], ["N", 0.6667, 0.6667, 0.3828], ["N", 0.8333, 1.0, 0.3828], ["N", 0.6667, 0.1667, 0.3828], ["N", 0.8333, 0.5, 0.3828], ["N", 0.0, 0.8333, 0.3828], ["N", 1.0, 0.3333, 0.3828], ["H", 0.3333, 1.0, 0.3599], ["H", 0.1667, 0.1667, 0.3599], ["H", 0.3333, 0.5, 0.3599], ["H", 0.5, 0.8333, 0.3599], ["H", 0.6667, 0.6667, 0.3599], ["H", 0.6667, 0.1667, 0.3599], ["H", 0.8333, 0.5, 0.3599], ["H", 0.0, 0.8333, 0.3599], ["H", 1.0, 0.3333, 0.3599], ["Ga", 0.9933, 0.5005, 0.0001], ["Ga", 0.1726, 0.8413, 0.0015], ["Ga", 0.9931, 0.0002, 0.0007], ["Ga", 0.1704, 0.3499, 0.0008], ["Ga", 0.3184, 0.6481, 0.0002], ["Ga", 0.3337, 0.1673, 0.9987], ["Ga", 0.4953, 0.4948, 0.0032], ["Ga", 0.6512, 0.821, 0.9998], ["Ga", 0.4976, 0.9977, 0.9983], ["Ga", 0.663, 0.3347, 0.9976], ["Ga", 0.8345, 0.6659, 0.002], ["Ga", 0.8403, 0.17, 0.9972], ["N", 0.1624, 0.6678, 0.0136], ["N", 0.3372, 0.0056, 0.0152], ["N", 0.1644, 0.1723, 0.0116], ["N", 0.3368, 0.5016, 0.0182], ["N", 0.4874, 0.8254, 0.0135], ["N", 0.4981, 0.329, 0.0155], ["N", 0.6657, 0.6635, 0.0145], ["N", 0.8217, 0.9944, 0.0129], ["N", 0.6697, 0.1676, 0.0112], ["N", 0.8276, 0.497, 0.0154], ["N", 0.0016, 0.8376, 0.0151], ["N", 0.9967, 0.3348, 0.0151], ["Ga", 0.1661, 0.6667, 0.0581], ["Ga", 0.3348, 0.0015, 0.0584], ["Ga", 0.1674, 0.1682, 0.0573], ["Ga", 0.3338, 0.5005, 0.0603], ["Ga", 0.4977, 0.8324, 0.0577], ["Ga", 0.5002, 0.3321, 0.0585], ["Ga", 0.6667, 0.6664, 0.0586], ["Ga", 0.8311, 0.9997, 0.0576], ["Ga", 0.6676, 0.1674, 0.0566], ["Ga", 0.832, 0.4987, 0.0585], ["Ga", 0.0005, 0.834, 0.0586], ["Ga", 0.9989, 0.3332, 0.0584], ["N", 0.0, 0.5, 0.0728], ["N", 0.1667, 0.8333, 0.0728], ["N", 0.0, 0.0, 0.0728], ["N", 0.1667, 0.3333, 0.0728], ["N", 0.3333, 0.6667, 0.0728], ["N", 0.3333, 0.1667, 0.0728], ["N", 0.5, 0.5, 0.0728], ["N", 0.6667, 0.8333, 0.0728], ["N", 0.5, 0.0, 0.0728], ["N", 0.6667, 0.3333, 0.0728], ["N", 0.8333, 0.6667, 0.0728], ["N", 0.8333, 0.1667, 0.0728], ["Ga", 0.0, 0.5, 0.1168], ["Ga", 0.1667, 0.8333, 0.1168], ["Ga", 0.0, 0.0, 0.1168], ["Ga", 0.1667, 0.3333, 0.1168], ["Ga", 0.3333, 0.6667, 0.1168], ["Ga", 0.3333, 0.1667, 0.1168], ["Ga", 0.5, 0.5, 0.1168], ["Ga", 0.6667, 0.8333, 0.1168], ["Ga", 0.5, 0.0, 0.1168], ["Ga", 0.6667, 0.3333, 0.1168], ["Ga", 0.8333, 0.6667, 0.1168], ["Ga", 0.8333, 0.1667, 0.1168], ["N", 0.1667, 0.6667, 0.1312], ["N", 0.3333, 1.0, 0.1312], ["N", 0.1667, 0.1667, 0.1312], ["N", 0.3333, 0.5, 0.1312], ["N", 0.5, 0.8333, 0.1312], ["N", 0.5, 0.3333, 0.1312], ["N", 0.6667, 0.6667, 0.1312], ["N", 0.8333, 1.0, 0.1312], ["N", 0.6667, 0.1667, 0.1312], ["N", 0.8333, 0.5, 0.1312], ["N", 0.0, 0.8333, 0.1312], ["N", 1.0, 0.3333, 0.1312], ["Ga", 0.1667, 0.6667, 0.1752], ["Ga", 0.3333, 1.0, 0.1752], ["Ga", 0.1667, 0.1667, 0.1752], ["Ga", 0.3333, 0.5, 0.1752], ["Ga", 0.5, 0.8333, 0.1752], ["Ga", 0.5, 0.3333, 0.1752], ["Ga", 0.6667, 0.6667, 0.1752], ["Ga", 0.8333, 1.0, 0.1752], ["Ga", 0.6667, 0.1667, 0.1752], ["Ga", 0.8333, 0.5, 0.1752], ["Ga", 0.0, 0.8333, 0.1752], ["Ga", 1.0, 0.3333, 0.1752], ["N", 0.0, 0.5, 0.1896], ["N", 0.1667, 0.8333, 0.1896], ["N", 0.0, 0.0, 0.1896], ["N", 0.1667, 0.3333, 0.1896], ["N", 0.3333, 0.6667, 0.1896], ["N", 0.3333, 0.1667, 0.1896], ["N", 0.5, 0.5, 0.1896], ["N", 0.6667, 0.8333, 0.1896], ["N", 0.5, 0.0, 0.1896], ["N", 0.6667, 0.3333, 0.1896], ["N", 0.8333, 0.6667, 0.1896], ["N", 0.8333, 0.1667, 0.1896], ["Ga", 0.0, 0.5, 0.2336], ["Ga", 0.1667, 0.8333, 0.2336], ["Ga", 0.0, 0.0, 0.2336], ["Ga", 0.1667, 0.3333, 0.2336], ["Ga", 0.3333, 0.6667, 0.2336], ["Ga", 0.3333, 0.1667, 0.2336], ["Ga", 0.5, 0.5, 0.2336], ["Ga", 0.6667, 0.8333, 0.2336], ["Ga", 0.5, 0.0, 0.2336], ["Ga", 0.6667, 0.3333, 0.2336], ["Ga", 0.8333, 0.6667, 0.2336], ["Ga", 0.8333, 0.1667, 0.2336], ["N", 0.1667, 0.6667, 0.2479], ["N", 0.3333, 1.0, 0.2479], ["N", 0.1667, 0.1667, 0.2479], ["N", 0.3333, 0.5, 0.2479], ["N", 0.5, 0.8333, 0.2479], ["N", 0.5, 0.3333, 0.2479], ["N", 0.6667, 0.6667, 0.2479], ["N", 0.8333, 1.0, 0.2479], ["N", 0.6667, 0.1667, 0.2479], ["N", 0.8333, 0.5, 0.2479], ["N", 0.0, 0.8333, 0.2479], ["N", 1.0, 0.3333, 0.2479], ["H", 0.3333, 1.0, 0.2709], ["H", 0.1667, 0.1667, 0.2709], ["H", 0.3333, 0.5, 0.2709], ["H", 0.5, 0.8333, 0.2709], ["H", 0.6667, 0.6667, 0.2709], ["H", 0.6667, 0.1667, 0.2709], ["H", 0.8333, 0.5, 0.2709], ["H", 0.0, 0.8333, 0.2709], ["H", 1.0, 0.3333, 0.2709], ["N", 0.73, 0.866, 0.9096], ["O", 0.2394, 0.5328, 0.8495], ["Nb", 0.6408, 0.0806, 0.7532], ["N", 0.0717, 0.3281, 0.7997], ["O", 0.4197, 0.4737, 0.9021], ["Hf", 0.7821, 0.7771, 0.7696], ["O", 0.2722, 0.1292, 0.7285], ["N", 0.8906, 0.8385, 0.7245], ["O", 0.3173, 0.3128, 0.8514], ["O", 0.6771, 0.3842, 0.8895], ["Nb", 0.8416, 0.9864, 0.6932], ["O", 0.5416, 0.16, 0.732], ["Nb", 0.7008, 0.4381, 0.8111], ["O", 0.149, 0.8749, 0.7328], ["O", 0.4863, 0.9861, 0.9578], ["O", 0.1087, 0.4042, 0.7292], ["N", 0.237, 0.861, 0.9011], ["O", 0.1109, 0.6372, 0.7203], ["Nb", 0.5176, 0.839, 0.8131], ["N", 0.534, 0.9956, 0.7896], ["N", 0.8038, 0.6377, 0.7967], ["O", 0.0031, 0.8927, 0.7794], ["O", 0.8202, 0.1203, 0.6725], ["O", 0.3615, 0.6961, 0.785], ["N", 0.0942, 0.6788, 0.849], ["Hf", 0.238, 0.7403, 0.7569], ["O", 0.2377, 0.8693, 0.7883], ["Nb", 0.3685, 0.3445, 0.6917], ["O", 0.5717, 0.7398, 0.9621], ["O", 0.7089, 0.0745, 0.8465], ["Hf", 0.3818, 0.0225, 0.9278], ["O", 0.8954, 0.394, 0.9067], ["Hf", 0.893, 0.1355, 0.8224], ["O", 0.3488, 0.3976, 0.7334], ["N", 0.3529, 0.181, 0.6732], ["O", 0.8428, 0.6794, 0.6701], ["O", 0.3514, 0.6463, 0.7274], ["O", 0.1907, 0.8802, 0.9605], ["Hf", 0.0786, 0.8515, 0.8747], ["O", 0.209, 0.3699, 0.6744], ["O", 0.5539, 0.394, 0.7178], ["O", 0.3933, 0.4055, 0.7876], ["Nb", 0.6284, 0.9472, 0.8835], ["O", 0.1146, 0.1619, 0.7686], ["Hf", 0.7123, 0.3476, 0.7137], ["Nb", 0.4996, 0.327, 0.8663], ["O", 0.03, 0.4942, 0.6708], ["O", 0.4218, 0.4362, 0.9648], ["O", 0.9176, 0.1972, 0.9572], ["O", 0.6514, 0.5692, 0.9239], ["Nb", 0.5767, 0.6952, 0.9225], ["O", 0.5411, 0.0465, 0.8965], ["O", 0.9616, 0.0956, 0.727], ["Hf", 0.4291, 0.5739, 0.763], ["Nb", 0.4885, 0.361, 0.937], ["Hf", 0.2631, 0.7133, 0.8769], ["O", 0.9615, 0.9702, 0.9594], ["O", 0.0337, 0.9708, 0.9044], ["Nb", 0.1719, 0.5233, 0.6968], ["O", 0.9526, 0.4905, 0.959], ["O", 0.9434, 0.6924, 0.906], ["O", 0.7905, 0.9066, 0.8042], ["Hf", 0.486, 0.8193, 0.6993], ["O", 0.464, 0.7622, 0.8995], ["N", 0.1643, 0.8531, 0.6741], ["N", 0.8293, 0.4022, 0.829], ["N", 0.4067, 0.8554, 0.8417], ["O", 0.392, 0.8935, 0.7293], ["O", 0.5785, 0.6862, 0.7963], ["O", 0.866, 0.6737, 0.9613], ["O", 0.4734, 0.9682, 0.6741], ["Hf", 0.8126, 0.5082, 0.9274], ["O", 0.8182, 0.5554, 0.7191], ["Hf", 0.0469, 0.4016, 0.936], ["O", 0.0923, 0.2603, 0.9109], ["O", 0.8075, 0.1302, 0.7804], ["Hf", 0.3769, 0.0225, 0.8174], ["Hf", 0.0014, 0.7325, 0.7031], ["O", 0.0456, 0.1065, 0.8335], ["Hf", 0.9271, 0.0666, 0.9225], ["N", 0.5293, 0.224, 0.8388], ["Hf", 0.7769, 0.2736, 0.872], ["Hf", 0.4259, 0.2798, 0.7569], ["Hf", 0.0446, 0.7607, 0.8105], ["Hf", 0.0178, 0.837, 0.9398], ["O", 0.8104, 0.2586, 0.7361], ["O", 0.7014, 0.3308, 0.6714], ["O", 0.3555, 0.168, 0.9569], ["Nb", 0.0698, 0.9974, 0.7439], ["O", 0.9805, 0.9935, 0.6697], ["O", 0.9158, 0.7912, 0.8452], ["N", 0.5091, 0.5034, 0.6715], ["O", 0.6192, 0.5102, 0.8432], ["O", 0.8015, 0.117, 0.8979], ["O", 0.1903, 0.537, 0.9059], ["Hf", 0.2374, 0.4027, 0.8819], ["Hf", 0.9902, 0.2532, 0.7569], ["O", 0.4125, 0.2125, 0.9028], ["O", 0.9649, 0.3032, 0.8548], ["Hf", 0.3213, 0.0012, 0.6996], ["O", 0.1928, 0.4838, 0.9698], ["N", 0.6635, 0.8123, 0.6787], ["Hf", 0.7227, 0.7217, 0.8336], ["N", 0.6419, 0.3607, 0.9555], ["O", 0.3335, 0.6675, 0.6715], ["O", 0.6602, 0.9513, 0.7288], ["O", 0.3292, 0.1499, 0.7925], ["O", 0.0661, 0.6072, 0.7877], ["Hf", 0.2095, 0.2431, 0.8101], ["O", 0.1949, 0.9555, 0.8381], ["Hf", 0.679, 0.62, 0.6996], ["O", 0.6132, 0.6606, 0.74], ["O", 0.6165, 0.8077, 0.8507], ["O", 0.6218, 0.3398, 0.7751], ["Hf", 0.0556, 0.4849, 0.8262]]}, "definitions": "The barrier for holes is the channel's valence edge less the insulator's, and that for electrons is the insulator's conduction edge less the channel's. By our own rule, the glass's valence edge passes over one filled level for every 20 anions, which in oxides usually puts it 0.2 to 0.7 eV under the highest, and with nitrogen can put it further. Its conduction edge passes over up to as many empty levels that are spread over fewer than ten atoms.", "run_times": ["r²SCAN and HSE06 on the channel's crystal (4 atoms): 11 s on 16 vCPUs (Intel Xeon).", "melt, quench and vibrations of the glass with PET-MAD, 6 runs (100 atoms): 852 to 2,712 s each on 4 vCPUs (AMD EPYC, Intel Xeon).", "r²SCAN relaxation of the glass in the DFT code, 6 runs (100 atoms): 165 to 1,984 s each on 16 vCPUs (AMD EPYC, Intel Xeon).", "levels of the glass in the DFT code, once with HSE06 and twice with dielectric-dependent PBE0, 6 runs (100 atoms): 348 to 822 s each on 16 vCPUs (AMD EPYC, Intel Xeon).", "melt and quench of the insulator on the channel with PET-MAD, 10 runs (283 atoms): 808 to 1,957 s each on 16 vCPUs (AMD EPYC, Intel Xeon).", "r²SCAN relaxation of the stack in the DFT code, 10 runs (373 atoms): 467 to 1,221 s each on 16 vCPUs (Intel Xeon)."]}